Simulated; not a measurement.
{"formula": "BaCuAs", "space_group": "P6_3/mmc", "property": "electric field gradients and quadrupole couplings", "method": {"name": "r²SCAN+rVV10", "program": "dft", "known_error": "In our tests on 74 crystals, 83 quadrupole couplings of various elements lay typically 10% from the measured ones, and within 25% four times in five, though small ones can be far off."}, "notes": ["The gradients are for atoms at rest. Vzz is the tensor's principal value of largest size. A coupling is the size of eQVzz/h, for the isotope's tabulated quadrupole moment Q (Stone, IAEA, INDC(NDS)-0833, 2021)."], "caution": "Some of these results are doubtful; see the notes after them.", "values": {"sites": {"Ba": {"Vzz_1e21_V_per_m2": -7.12, "asymmetry": 0.0, "isotope": "137Ba", "quadrupole_coupling_size_MHz": 40.6, "highest_NQR_line_MHz": 20.3}, "Cu": {"Vzz_1e21_V_per_m2": 11.3, "asymmetry": 0.0, "Vzz_axis": "along c", "isotope": "63Cu", "quadrupole_coupling_size_MHz": 59.9, "highest_NQR_line_MHz": 30.0}, "As": {"Vzz_1e21_V_per_m2": -7.35, "asymmetry": 0.0, "isotope": "75As", "quadrupole_coupling_size_MHz": 55.2, "highest_NQR_line_MHz": 27.6}}}, "structure": {"cell": {"a": 4.315, "c": 9.191}, "sites": [["Ba", "2a", 0, 0, 0], ["Cu", "2c", "1/3", "2/3", 0.25], ["As", "2d", "1/3", "2/3", 0.75]], "relaxed_in": "r²SCAN+rVV10", "starting_structure": "a calculated one from the Materials Project"}, "ground_state": {"method": "r²SCAN+rVV10", "program": "dft", "energy_above_hull_meV_per_atom": 0, "magnetic_order": "none"}, "notes_on_the_results": {"notes": ["By Löwdin's projections, Cu's d orbitals hold 9.76 electrons, and dxy + dx²−y² − (dxz + dyz)/2 − dz² is −0.01, with z along the axis of Vzz. These counts move charge from anions to cations, so they compare only between sites with like neighbours, and to about 0.03 electron. A positive imbalance makes Vzz more positive, but uneven p orbitals, which aren't counted, often outweigh it.", "At Ba and As, a coarser mesh of k-points may change the gradient by up to a quarter, or by 0.04 × 10²¹ V/m² where it is small."]}, "run_times": {"this_property": ["r²SCAN+rVV10 single point with electric field gradients (6 atoms, 3,249 k-points): 16 s on 16 vCPUs (AMD EPYC).", "r²SCAN+rVV10 single point with electric field gradients (6 atoms, 1,575 k-points): 11 s on 4 vCPUs (AMD EPYC).", "r²SCAN+rVV10 single point (6 atoms, 864 k-points): 16 s on 4 vCPUs (AMD EPYC).", "Together these used 6.1 vCPU-minutes."]}}